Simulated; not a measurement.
{"material": "Ti₂AlC on c-BN(001)", "family": "contacts to nitride semiconductors", "design": {"semiconductor": "c-BN", "face": "(001)", "contact": "Ti2AlC"}, "name": "Ti₂AlC on c-BN(001)", "semiconductor": "c-BN", "semiconductor_face": "(001)", "contact": "Ti2AlC", "contact_structure": "MAX phase", "contact_space_group": "P6_3/mmc", "spin": "none, so any magnetic order is left out", "terminating_element": null, "segregated_element": null, "method": "Periodic cells of alternating semiconductor and contact, each with two interfaces and its own orientation of the contact, which takes the strain. The learned potential PET-MAD chose each cell's endings and arrangement. Our DFT code then relaxed all but the semiconductor's middle in r²SCAN (PAW, 480 eV). A barrier joins r²SCAN's Fermi level to the bulk's HSE06 band edges through the electrostatic potential in that middle, with spin–orbit coupling in the valence edge. It and the interface energy are means of the cell's two interfaces. The interface energy is against the bulk semiconductor and the strained contact, whose strain energy is the learned potential's, at the chemical potentials given, which are in the middle of any range that is left free, and against the pure element for any added atoms. That with no reservoir has each cell at the potentials that favour it least, of those that the two crystals allow. A relaxation has settled once its forces are under 0.12 eV/Å and the next step promises under 0.03 eV, or once they are under 0.35 eV/Å and two steps have gained under 0.03 eV.", "check_against_measurements": {"summary": "This method failed its comparison with measurements on such contacts. Against published electron barriers of 13 contacts on GaN and AlN, it was 1.16 eV off (root mean square), though studies of n-type and p-type layers differ by more than that among themselves. Within one study, the difference between two contacts was 1.00 eV off, which is worse than the 0.42 eV of predicting none. AlGaN₂, BN, most compounds and interface energies are unchecked. That comparison came before the search was made to favour stoichiometric faces, and a rerun of most of its cases was still worse than predicting none. The calculated gaps of GaN and AlN are 3.15 and 5.61 eV, against a measured 3.43 (Liu et al., MRS Proceedings) and 6.02 (Physical Review B 82, 075208, 2010). So these values are this method's, and aren't known to be a real contact's.", "properties": {}}, "notes": ["every interface is clean and at 0 K; the search lets the outer 3 to 4 Å of each crystal mix, which for a reactive metal can take up most or all of the contact, as that may be only 11 Å thick", "the search is short and can miss the lowest arrangement, and the barriers have no image lowering or band bending", "the k-mesh is shifted to leave out the zone's centre, so states at a band's very edge aren't sampled; a negative barrier means that the Fermi level lies in the band, and its size is rough", "VASP supplied the band edges' small steps from the k-mesh to the true extrema, and the spin–orbit shift", "in choosing the cells, any more or less N than a stoichiometric face has was priced at whichever end of the semiconductor's range of chemical potentials favours it least"], "electron_barrier_eV": 2.52, "hole_barrier_eV": 3.26, "hse06_band_gap_eV": 5.78, "interface_energy_J_per_m2": 1.04, "interface_energy_with_no_reservoir_J_per_m2": 3.01, "values_are": "means over the cells", "cells_without_a_result": 0, "barrier_standard_error_eV": 0.43, "barrier_standard_error_is": "from the difference between a cell's two interfaces", "chemical_potentials_against_the_elements_eV": {"B": -1.32, "N": -1.32, "Ti": -0.55, "Al": -1.1, "C": -1.1}, "cells": [{"contact_face": "(0001)", "contact_strains_percent": [0.4, -3.4], "area_angstrom2": 39.2, "formula": "C15Al10B54N57Ti30", "electron_barrier_eV": 2.22, "hole_barrier_eV": 3.56, "interface_energy_J_per_m2": 1.06, "rough_electron_barriers_at_the_semiconductors_upper_and_lower_faces_from_the_field_in_its_middle_eV": [1.4, 3.05], "k_mesh": [6, 4, 1], "largest_force_eV_per_angstrom": 0.287, "relaxation_settled": true, "thickest_mixed_layer_angstrom": 0.0, "contact_atoms": 55, "contact_atoms_over_3.6_angstrom_from_the_semiconductors": 33, "structure_from_the_learned_potential": {"lattice_angstrom": [[-5.11, 0.0, 0.0], [-2.555, -7.665, 0.0], [-2.252, -2.816, 35.39]], "species": ["Ti", "Ti", "Ti", "Ti", "Ti", "C", "C", "C", "C", "C", "Ti", "Ti", "Ti", "Ti", "Ti", "N", "N", "N", "N", "B", "B", "B", "B", "B", "B", "N", "N", "N", "N", "N", "N", "B", "B", "B", "B", "B", "B", "N", "N", "N", "N", "N", "N", "B", "B", "B", "B", "B", "B", "N", "N", "N", "N", "N", "N", "B", "B", "B", "B", "B", "B", "N", "N", "N", "N", "N", "N", "B", "B", "B", "B", "B", "B", "N", "N", "N", "N", "N", "N", "B", "B", "B", "B", "B", "B", "N", "N", "N", "N", "N", "N", "B", "B", "B", "B", "B", "B", "N", "N", "N", "N", "N", "N", "B", "B", "B", "B", "B", "B", "N", "N", "N", "N", "N", "N", "B", "B", "B", "B", "B", "B", "N", "N", "N", "N", "N", "Ti", "Ti", "Ti", "Ti", "Ti", "C", "C", "C", "C", "C", "Ti", "Ti", "Ti", "Ti", "Ti", "Al", "Al", "Al", "Al", "Al", "Ti", "Ti", "Ti", "Ti", "Ti", "C", "C", "C", "C", "C", "Ti", "Ti", "Ti", "Ti", "Ti", "Al", "Al", "Al", "Al", "Al"], "cartesian_positions_angstrom": [[-6.277, -5.112, -11.923], [-3.73, -3.546, -11.868], [-3.73, -6.678, -11.867], [-1.159, -2.033, -11.844], [-3.714, -0.527, -11.843], [-4.579, -5.111, -10.826], [-7.12, -6.672, -10.732], [-2.01, -3.551, -10.732], [-2.01, -0.512, -10.668], [-4.565, -2.047, -10.668], [-2.82, -5.11, -9.652], [-5.453, -3.632, -9.484], [-5.453, -6.588, -9.482], [-2.854, -1.968, -9.443], [-0.298, -0.588, -9.442], [-6.406, -5.112, -8.177], [-1.241, -2.347, -8.112], [-3.793, -0.207, -8.115], [-3.936, -5.115, -8.103], [-2.579, -5.11, -7.279], [-5.159, -5.112, -7.258], [-2.386, -2.517, -7.146], [-4.942, -0.039, -7.15], [-5.24, -2.519, -7.15], [-2.686, -0.038, -7.15], [-2.564, -3.823, -6.351], [-2.565, -6.399, -6.354], [-5.136, -3.819, -6.323], [-5.132, -6.407, -6.32], [-2.531, -1.275, -6.273], [-5.09, -1.281, -6.274], [-3.841, -3.823, -5.434], [-3.838, -6.4, -5.434], [-1.289, -3.83, -5.406], [-6.399, -6.387, -5.41], [-1.267, -1.266, -5.36], [-3.822, -1.286, -5.366], [-3.83, -5.113, -4.533], [-6.398, -5.111, -4.517], [-3.834, -2.563, -4.502], [-6.385, -7.659, -4.5], [-1.279, -2.559, -4.494], [-3.83, -7.655, -4.495], [-5.109, -5.109, -3.617], [-5.109, -2.564, -3.598], [-2.56, -5.109, -3.609], [-2.559, -2.562, -3.599], [-2.555, 0.008, -3.597], [0.004, 0.009, -3.599], [-5.11, -3.832, -2.71], [-5.11, -1.278, -2.71], [-2.555, -3.832, -2.71], [-2.555, -1.278, -2.71], [-5.11, -6.387, -2.71], [-2.555, -6.387, -2.71], [-3.832, -6.387, -1.807], [-3.832, -3.832, -1.807], [-6.387, -6.387, -1.807], [-1.278, -3.832, -1.807], [-1.278, -1.278, -1.807], [-3.832, -1.278, -1.807], [-3.832, -5.11, -0.903], [-3.832, -2.555, -0.903], [-6.387, -5.11, -0.903], [-1.278, -2.555, -0.903], [-1.278, 0.0, -0.903], [-3.832, 0.0, -0.903], [0.0, 0.0, 0.0], [-2.555, -5.11, 0.0], [-2.555, 0.0, 0.0], [-5.11, -5.11, 0.0], [-5.11, -2.555, 0.0], [-2.555, -2.555, 0.0], [-2.555, -6.387, 0.903], [-2.555, -3.832, 0.903], [-5.11, -6.387, 0.903], [-5.11, -3.832, 0.903], [-5.11, -1.278, 0.903], [-2.555, -1.278, 0.903], [-3.832, -1.278, 1.807], [-6.387, -6.387, 1.807], [-1.278, -1.278, 1.807], [-3.832, -6.387, 1.807], [-3.832, -3.832, 1.807], [-1.278, -3.832, 1.807], [-3.832, 0.0, 2.71], [-6.387, -5.11, 2.71], [-1.278, 0.0, 2.71], [-3.832, -5.11, 2.71], [-3.832, -2.555, 2.71], [-1.278, -2.555, 2.71], [-2.555, -2.553, 3.598], [-2.555, 0.008, 3.597], [-5.11, -2.557, 3.598], [0.002, 0.009, 3.601], [-2.553, -5.116, 3.6], [-5.11, -5.115, 3.598], [-5.111, -3.836, 4.512], [-2.552, -1.273, 4.508], [-2.554, -3.835, 4.516], [-5.106, -1.275, 4.513], [-2.547, -6.385, 4.517], [-5.107, -6.387, 4.516], [-3.838, -3.852, 5.385], [-6.381, -3.851, 5.389], [-1.281, -1.259, 5.38], [-3.822, -1.256, 5.384], [-3.821, -6.389, 5.4], [-6.385, -6.388, 5.404], [-3.83, -2.561, 6.32], [-1.275, -2.545, 6.321], [-3.828, -5.112, 6.329], [-3.825, -7.667, 6.331], [-6.38, -5.11, 6.339], [-3.824, -0.002, 6.341], [-2.551, -2.802, 7.115], [-5.105, -2.312, 7.12], [-5.1, -5.054, 7.141], [-2.544, -0.061, 7.141], [-2.544, -5.134, 7.317], [-7.652, -7.637, 7.318], [-2.512, -3.69, 8.2], [-5.066, -1.425, 8.206], [-2.523, -6.388, 8.22], [-5.087, -4.846, 8.499], [-2.533, -0.27, 8.498], [-5.963, -6.388, 9.65], [-6.0, -3.386, 9.653], [-3.445, -1.724, 9.656], [-0.882, -0.238, 9.682], [-3.436, -4.873, 9.682], [-4.27, -3.318, 10.864], [-1.714, -1.796, 10.865], [-1.704, -4.857, 10.904], [-4.259, -0.257, 10.905], [-4.264, -6.389, 10.929], [-2.558, -3.311, 12.029], [-5.113, -1.803, 12.029], [-2.538, -6.39, 12.056], [-5.101, -4.848, 12.059], [-2.546, -0.266, 12.059], [-3.396, -1.795, 14.325], [-0.831, -0.264, 14.33], [-5.942, -6.388, 14.333], [-3.386, -4.845, 14.329], [-5.95, -3.313, 14.325], [-5.106, -1.789, 16.621], [-2.55, -0.258, 16.62], [-2.551, -6.389, 16.62], [-5.106, -4.855, 16.617], [-2.55, -3.321, 16.619], [-4.261, -3.323, 17.777], [-1.706, -1.789, 17.78], [-4.261, -0.257, 17.78], [-4.261, -6.389, 17.778], [-1.706, -4.856, 17.776], [-3.418, -1.792, 18.943], [-0.862, -0.256, 18.948], [-5.972, -6.386, 18.942], [-3.418, -4.854, 18.94], [-5.973, -3.324, 18.941], [-5.132, -1.816, 21.232], [-2.588, -0.256, 21.223], [-2.577, -6.361, 21.232], [-5.126, -4.844, 21.238], [-2.571, -3.333, 21.239]]}, "structure_relaxed_in_r2scan": {"lattice_angstrom": [[-5.11, 0.0, 0.0], [-2.555, -7.665, 0.0], [-2.265, -2.807, 35.424]], "species": ["Ti", "Ti", "Ti", "Ti", "Ti", "C", "C", "C", "C", "C", "Ti", "Ti", "Ti", "Ti", "Ti", "N", "N", "N", "N", "B", "B", "B", "B", "B", "B", "N", "N", "N", "N", "N", "N", "B", "B", "B", "B", "B", "B", "N", "N", "N", "N", "N", "N", "B", "B", "B", "B", "B", "B", "N", "N", "N", "N", "N", "N", "B", "B", "B", "B", "B", "B", "N", "N", "N", "N", "N", "N", "B", "B", "B", "B", "B", "B", "N", "N", "N", "N", "N", "N", "B", "B", "B", "B", "B", "B", "N", "N", "N", "N", "N", "N", "B", "B", "B", "B", "B", "B", "N", "N", "N", "N", "N", "N", "B", "B", "B", "B", "B", "B", "N", "N", "N", "N", "N", "N", "B", "B", "B", "B", "B", "B", "N", "N", "N", "N", "N", "Ti", "Ti", "Ti", "Ti", "Ti", "C", "C", "C", "C", "C", "Ti", "Ti", "Ti", "Ti", "Ti", "Al", "Al", "Al", "Al", "Al", "Ti", "Ti", "Ti", "Ti", "Ti", "C", "C", "C", "C", "C", "Ti", "Ti", "Ti", "Ti", "Ti", "Al", "Al", "Al", "Al", "Al"], "cartesian_positions_angstrom": [[-6.262, -5.108, -11.954], [-3.722, -3.533, -11.881], [-3.719, -6.682, -11.881], [-1.16, -2.03, -11.88], [-3.712, -0.52, -11.883], [-4.571, -5.109, -10.85], [-7.113, -6.666, -10.754], [-2.004, -3.552, -10.751], [-2.008, -0.507, -10.672], [-4.565, -2.046, -10.672], [-2.818, -5.109, -9.68], [-5.453, -3.622, -9.528], [-5.453, -6.595, -9.524], [-2.847, -1.981, -9.473], [-0.291, -0.574, -9.472], [-6.392, -5.106, -8.213], [-1.232, -2.359, -8.147], [-3.792, -0.184, -8.146], [-3.896, -5.108, -8.115], [-2.562, -5.106, -7.299], [-5.138, -5.106, -7.3], [-2.46, -2.52, -7.208], [-5.012, -0.031, -7.2], [-5.23, -2.509, -7.167], [-2.684, -0.043, -7.16], [-2.545, -3.814, -6.354], [-2.551, -6.398, -6.354], [-5.123, -3.811, -6.342], [-5.125, -6.404, -6.342], [-2.536, -1.279, -6.285], [-5.091, -1.276, -6.286], [-3.831, -3.824, -5.456], [-3.835, -6.389, -5.45], [-1.279, -3.83, -5.432], [-6.392, -6.39, -5.43], [-1.272, -1.268, -5.392], [-3.827, -1.287, -5.393], [-3.831, -5.104, -4.535], [-6.389, -5.109, -4.528], [-3.828, -2.56, -4.511], [-6.386, -7.666, -4.512], [-1.274, -2.556, -4.513], [-3.83, -7.657, -4.51], [-5.109, -5.11, -3.628], [-5.11, -2.56, -3.614], [-2.553, -5.11, -3.626], [-2.548, -2.559, -3.616], [-2.558, 0.005, -3.614], [0.006, 0.004, -3.615], [-5.11, -3.832, -2.71], [-5.11, -1.278, -2.71], [-2.555, -3.832, -2.71], [-2.555, -1.278, -2.71], [-5.11, -6.387, -2.71], [-2.555, -6.387, -2.71], [-3.832, -6.387, -1.807], [-3.832, -3.832, -1.807], [-6.387, -6.387, -1.807], [-1.278, -3.832, -1.807], [-1.278, -1.278, -1.807], [-3.832, -1.278, -1.807], [-3.832, -5.11, -0.903], [-3.832, -2.555, -0.903], [-6.387, -5.11, -0.903], [-1.278, -2.555, -0.903], [-1.278, 0.0, -0.903], [-3.832, 0.0, -0.903], [0.0, 0.0, 0.0], [-2.555, -5.11, 0.0], [-2.555, 0.0, 0.0], [-5.11, -5.11, 0.0], [-5.11, -2.555, 0.0], [-2.555, -2.555, 0.0], [-2.555, -6.387, 0.903], [-2.555, -3.832, 0.903], [-5.11, -6.387, 0.903], [-5.11, -3.832, 0.903], [-5.11, -1.278, 0.903], [-2.555, -1.278, 0.903], [-3.832, -1.278, 1.807], [-6.387, -6.387, 1.807], [-1.278, -1.278, 1.807], [-3.832, -6.387, 1.807], [-3.832, -3.832, 1.807], [-1.278, -3.832, 1.807], [-3.832, 0.0, 2.71], [-6.387, -5.11, 2.71], [-1.278, 0.0, 2.71], [-3.832, -5.11, 2.71], [-3.832, -2.555, 2.71], [-1.278, -2.555, 2.71], [-2.556, -2.549, 3.609], [-2.555, -0.001, 3.605], [-5.11, -2.561, 3.609], [0.0, 0.002, 3.609], [-2.554, -5.11, 3.608], [-5.11, -5.111, 3.604], [-5.112, -3.838, 4.519], [-2.556, -1.274, 4.522], [-2.554, -3.83, 4.523], [-5.109, -1.279, 4.521], [-2.552, -6.386, 4.51], [-5.109, -6.388, 4.509], [-3.841, -3.863, 5.41], [-6.381, -3.858, 5.41], [-1.283, -1.249, 5.41], [-3.828, -1.254, 5.411], [-3.824, -6.387, 5.412], [-6.391, -6.387, 5.413], [-3.838, -2.565, 6.322], [-1.285, -2.548, 6.322], [-3.828, -5.124, 6.336], [-3.828, -7.651, 6.334], [-6.384, -5.117, 6.336], [-3.828, 0.007, 6.335], [-2.562, -2.789, 7.133], [-5.117, -2.317, 7.129], [-5.107, -5.063, 7.156], [-2.551, -0.047, 7.156], [-2.541, -5.137, 7.342], [-7.65, -7.639, 7.34], [-2.517, -3.704, 8.182], [-5.071, -1.406, 8.181], [-2.522, -6.388, 8.213], [-5.096, -4.837, 8.497], [-2.54, -0.275, 8.497], [-5.985, -6.387, 9.665], [-6.019, -3.408, 9.683], [-3.464, -1.703, 9.681], [-0.916, -0.239, 9.708], [-3.472, -4.87, 9.708], [-4.294, -3.314, 10.854], [-1.739, -1.796, 10.853], [-1.722, -4.86, 10.892], [-4.277, -0.249, 10.892], [-4.288, -6.388, 10.916], [-2.587, -3.314, 12.016], [-5.141, -1.798, 12.016], [-2.562, -6.388, 12.04], [-5.129, -4.85, 12.053], [-2.575, -0.263, 12.051], [-3.4, -1.795, 14.313], [-0.834, -0.261, 14.316], [-5.941, -6.388, 14.323], [-3.387, -4.851, 14.317], [-5.952, -3.314, 14.313], [-5.122, -1.788, 16.623], [-2.566, -0.257, 16.622], [-2.567, -6.39, 16.622], [-5.121, -4.854, 16.619], [-2.566, -3.321, 16.622], [-4.278, -3.321, 17.777], [-1.721, -1.786, 17.78], [-4.277, -0.254, 17.78], [-4.277, -6.387, 17.779], [-1.722, -4.854, 17.776], [-3.432, -1.787, 18.935], [-0.877, -0.252, 18.942], [-5.986, -6.383, 18.934], [-3.433, -4.849, 18.937], [-5.988, -3.319, 18.937], [-5.168, -1.811, 21.236], [-2.631, -0.253, 21.239], [-2.611, -6.356, 21.237], [-5.152, -4.84, 21.245], [-2.598, -3.33, 21.247]]}}, {"contact_face": "(0001)", "contact_strains_percent": [-3.4, -4.4], "area_angstrom2": 52.2, "formula": "C28Al21B72N76Ti56", "electron_barrier_eV": 2.81, "hole_barrier_eV": 2.97, "interface_energy_J_per_m2": 1.02, "rough_electron_barriers_at_the_semiconductors_upper_and_lower_faces_from_the_field_in_its_middle_eV": [2.6, 3.03], "k_mesh": [6, 4, 1], "largest_force_eV_per_angstrom": 0.318, "relaxation_settled": true, "thickest_mixed_layer_angstrom": 0.0, "contact_atoms": 105, "contact_atoms_over_3.6_angstrom_from_the_semiconductors": 75, "structure_from_the_learned_potential": {"lattice_angstrom": [[-5.11, 0.0, 0.0], [-2.555, -10.22, 0.0], [1.521, 0.834, 42.521]], "species": ["Ti", "Ti", "Ti", "Ti", "Ti", "Ti", "Ti", "C", "C", "C", "C", "C", "C", "C", "Ti", "Ti", "Ti", "Ti", "Ti", "Ti", "Ti", "N", "N", "N", "N", "N", "N", "B", "B", "B", "B", "B", "B", "B", "B", "N", "N", "N", "N", "N", "N", "N", "N", "B", "B", "B", "B", "B", "B", "B", "B", "N", "N", "N", "N", "N", "N", "N", "N", "B", "B", "B", "B", "B", "B", "B", "B", "N", "N", "N", "N", "N", "N", "N", "N", "B", "B", "B", "B", "B", "B", "B", "B", "N", "N", "N", "N", "N", "N", "N", "N", "B", "B", "B", "B", "B", "B", "B", "B", "N", "N", "N", "N", "N", "N", "N", "N", "B", "B", "B", "B", "B", "B", "B", "B", "N", "N", "N", "N", "N", "N", "N", "N", "B", "B", "B", "B", "B", "B", "B", "B", "N", "N", "N", "N", "N", "N", "N", "N", "B", "B", "B", "B", "B", "B", "B", "B", "N", "N", "N", "N", "N", "N", "N", "N", "B", "B", "B", "B", "B", "B", "B", "B", "N", "N", "N", "N", "N", "N", "Ti", "Ti", "Ti", "Ti", "Ti", "Ti", "Ti", "C", "C", "C", "C", "C", "C", "C", "Ti", "Ti", "Ti", "Ti", "Ti", "Ti", "Ti", "Al", "Al", "Al", "Al", "Al", "Al", "Al", "Ti", "Ti", "Ti", "Ti", "Ti", "Ti", "Ti", "C", "C", "C", "C", "C", "C", "C", "Ti", "Ti", "Ti", "Ti", "Ti", "Ti", "Ti", "Al", "Al", "Al", "Al", "Al", "Al", "Al", "Ti", "Ti", "Ti", "Ti", "Ti", "Ti", "Ti", "C", "C", "C", "C", "C", "C", "C", "Ti", "Ti", "Ti", "Ti", "Ti", "Ti", "Ti", "Al", "Al", "Al", "Al", "Al", "Al", "Al"], "cartesian_positions_angstrom": [[-4.052, -8.935, -11.989], [-4.064, -0.194, -11.978], [-6.619, -7.457, -11.977], [-1.492, -1.674, -11.917], [-4.049, -5.977, -11.916], [-4.062, -3.112, -11.883], [-1.508, -4.54, -11.883], [-0.642, -0.169, -10.859], [-3.197, -7.482, -10.858], [-5.787, -8.935, -10.837], [-3.202, -1.657, -10.755], [-5.758, -5.994, -10.754], [-5.747, -3.089, -10.679], [-3.193, -4.562, -10.678], [-2.39, -0.161, -9.663], [-4.946, -7.488, -9.662], [-4.869, -1.547, -9.473], [-2.317, -6.102, -9.47], [-2.412, -8.934, -9.47], [-2.341, -3.156, -9.452], [-4.896, -4.494, -9.451], [-3.83, -0.073, -8.179], [-6.384, -7.581, -8.179], [-1.173, -0.088, -8.132], [-3.727, -7.566, -8.132], [-3.904, -2.793, -8.104], [-1.347, -4.86, -8.1], [-2.529, -0.02, -7.289], [-5.082, -7.625, -7.289], [-5.069, -0.031, -7.257], [-2.512, -7.627, -7.257], [-2.747, -2.604, -7.144], [-5.304, -5.049, -7.138], [-2.421, -5.053, -7.119], [-4.97, -2.6, -7.116], [-5.086, -8.932, -6.381], [-2.558, -1.298, -6.355], [-5.116, -6.353, -6.347], [-2.527, -8.94, -6.337], [-5.1, -1.304, -6.307], [-2.538, -6.353, -6.311], [-2.594, -3.828, -6.255], [-5.145, -3.826, -6.253], [-6.369, -8.937, -5.441], [-3.817, -8.937, -5.447], [-1.28, -1.284, -5.42], [-3.831, -6.37, -5.424], [-6.384, -6.38, -5.392], [-3.826, -1.271, -5.396], [-1.294, -3.813, -5.346], [-3.85, -3.842, -5.344], [-1.276, 0.007, -4.536], [-3.831, -7.66, -4.54], [-6.378, -10.212, -4.526], [-6.376, -7.662, -4.527], [-1.282, -5.109, -4.493], [-3.842, -5.12, -4.491], [-3.84, -2.544, -4.498], [-1.29, -2.536, -4.489], [-5.106, -10.218, -3.618], [-5.103, -7.665, -3.618], [-5.115, -5.112, -3.586], [-2.554, -10.218, -3.621], [-2.555, -7.666, -3.622], [-2.556, -5.113, -3.587], [-2.565, -2.552, -3.587], [-5.112, -2.551, -3.588], [-5.11, -8.942, -2.71], [-5.11, -6.387, -2.71], [-5.11, -3.832, -2.71], [-2.555, -8.942, -2.71], [-2.555, -6.387, -2.71], [-2.555, -3.832, -2.71], [-2.555, -1.278, -2.71], [-5.11, -1.278, -2.71], [-1.278, -1.278, -1.807], [-3.832, -8.942, -1.807], [-3.832, -6.387, -1.807], [-3.832, -1.278, -1.807], [-6.387, -8.942, -1.807], [-6.387, -6.387, -1.807], [-1.278, -3.832, -1.807], [-3.832, -3.832, -1.807], [-1.278, 0.0, -0.903], [-3.832, -7.665, -0.903], [-3.832, -5.11, -0.903], [-3.832, 0.0, -0.903], [-6.387, -7.665, -0.903], [-6.387, -5.11, -0.903], [-1.278, -2.555, -0.903], [-3.832, -2.555, -0.903], [-5.11, -2.555, 0.0], [0.0, 0.0, 0.0], [-2.555, -7.665, 0.0], [-2.555, -2.555, 0.0], [-2.555, 0.0, 0.0], [-5.11, -7.665, 0.0], [-5.11, -5.11, 0.0], [-2.555, -5.11, 0.0], [-5.11, -1.278, 0.903], [-2.555, -8.942, 0.903], [-2.555, -6.387, 0.903], [-2.555, -1.278, 0.903], [-5.11, -8.942, 0.903], [-5.11, -6.387, 0.903], [-5.11, -3.832, 0.903], [-2.555, -3.832, 0.903], [-3.832, -3.832, 1.807], [-3.832, -1.278, 1.807], [-6.387, -8.942, 1.807], [-1.278, -3.832, 1.807], [-1.278, -1.278, 1.807], [-3.832, -8.942, 1.807], [-3.832, -6.387, 1.807], [-6.387, -6.387, 1.807], [-3.832, -2.555, 2.71], [-3.832, 0.0, 2.71], [-6.387, -7.665, 2.71], [-1.278, -2.555, 2.71], [-1.278, 0.0, 2.71], [-3.832, -7.665, 2.71], [-3.832, -5.11, 2.71], [-6.387, -5.11, 2.71], [-2.553, -5.11, 3.611], [-2.555, -2.56, 3.598], [-2.555, -0.004, 3.597], [-5.108, -5.104, 3.614], [-5.11, -2.561, 3.594], [-0.001, -0.006, 3.594], [-2.555, -7.671, 3.601], [-5.107, -7.664, 3.6], [-5.116, -1.301, 4.482], [-5.112, -8.944, 4.496], [-2.558, -8.948, 4.493], [-2.564, -1.289, 4.5], [-2.547, -6.394, 4.523], [-5.104, -6.386, 4.523], [-2.565, -3.824, 4.535], [-5.109, -3.813, 4.546], [-1.276, -1.3, 5.361], [-3.851, -1.295, 5.369], [-6.388, -8.944, 5.372], [-3.836, -8.953, 5.372], [-6.371, -6.392, 5.41], [-3.829, -6.397, 5.41], [-1.29, -3.812, 5.432], [-3.826, -3.807, 5.445], [-1.266, -0.017, 6.258], [-6.419, -10.213, 6.258], [-6.373, -7.681, 6.322], [-3.833, -7.696, 6.327], [-6.38, -5.104, 6.336], [-3.836, -5.109, 6.351], [-1.293, -2.518, 6.367], [-3.83, -2.513, 6.379], [-5.117, -0.236, 7.027], [-2.542, -7.789, 7.088], [-2.544, -5.109, 7.124], [-2.57, -0.143, 7.161], [-2.57, -2.091, 7.27], [-5.117, -2.576, 7.266], [-5.096, -7.73, 7.295], [-5.104, -5.136, 7.332], [-5.083, -1.088, 8.161], [-5.071, -9.238, 8.168], [-5.065, -3.794, 8.208], [-5.06, -6.5, 8.213], [-2.51, -8.107, 8.43], [-2.504, -5.163, 8.493], [-3.351, -0.797, 9.432], [-3.413, -9.538, 9.551], [-3.394, -3.75, 9.601], [-5.956, -8.084, 9.607], [-3.392, -6.623, 9.611], [-0.803, -2.301, 9.607], [-5.954, -5.173, 9.647], [-1.681, -0.811, 10.765], [-6.782, -9.577, 10.788], [-4.228, -2.249, 10.792], [-4.228, -8.109, 10.848], [-1.679, -3.722, 10.876], [-4.225, -5.167, 10.883], [-1.68, -6.635, 10.896], [-5.09, -0.795, 11.958], [-5.088, -9.586, 11.97], [-2.54, -2.244, 11.98], [-2.524, -8.12, 12.016], [-5.078, -3.702, 12.032], [-5.074, -6.647, 12.04], [-2.526, -5.174, 12.059], [-5.933, -5.175, 14.322], [-3.386, -3.702, 14.317], [-0.836, -2.244, 14.302], [-5.94, -8.11, 14.31], [-3.384, -6.647, 14.322], [-3.395, -0.794, 14.295], [-3.392, -9.566, 14.3], [-2.532, -5.178, 16.617], [-5.088, -3.716, 16.618], [-2.533, -2.256, 16.619], [-2.532, -8.102, 16.618], [-5.087, -6.641, 16.618], [-5.088, -0.798, 16.619], [-5.088, -9.561, 16.618], [-1.679, -6.64, 17.798], [-4.233, -5.179, 17.798], [-1.678, -3.719, 17.799], [-6.788, -9.561, 17.8], [-4.233, -8.101, 17.799], [-4.233, -2.259, 17.8], [-1.678, -0.8, 17.801], [-5.936, -5.179, 18.987], [-3.381, -3.719, 18.988], [-0.826, -2.259, 18.989], [-5.936, -8.099, 18.988], [-3.381, -6.639, 18.987], [-3.38, -0.799, 18.989], [-3.38, -9.559, 18.989], [-2.526, -5.179, 21.294], [-5.082, -3.719, 21.294], [-2.526, -2.259, 21.294], [-2.526, -8.098, 21.295], [-5.082, -6.639, 21.295], [-5.082, -0.798, 21.295], [-5.082, -9.558, 21.295], [-5.938, -5.185, 23.6], [-3.383, -3.725, 23.599], [-0.828, -2.265, 23.599], [-5.939, -8.105, 23.602], [-3.384, -6.645, 23.602], [-3.383, -0.805, 23.6], [-3.384, -9.565, 23.602], [-1.683, -6.644, 24.784], [-4.237, -5.184, 24.782], [-1.682, -3.725, 24.781], [-6.792, -9.567, 24.784], [-4.238, -8.106, 24.785], [-4.236, -2.267, 24.781], [-1.682, -0.807, 24.783], [-2.535, -5.18, 25.969], [-5.09, -3.722, 25.969], [-2.535, -2.266, 25.969], [-2.536, -8.104, 25.97], [-5.09, -6.641, 25.971], [-5.09, -0.808, 25.969], [-5.09, -9.567, 25.971], [-5.95, -5.158, 28.283], [-3.398, -3.711, 28.293], [-0.843, -2.266, 28.293], [-5.942, -8.099, 28.262], [-3.386, -6.622, 28.264], [-3.394, -0.82, 28.282], [-3.386, -9.576, 28.264]]}, "structure_relaxed_in_r2scan": {"lattice_angstrom": [[-5.11, 0.0, 0.0], [-2.555, -10.22, 0.0], [1.517, 0.839, 42.529]], "species": ["Ti", "Ti", "Ti", "Ti", "Ti", "Ti", "Ti", "C", "C", "C", "C", "C", "C", "C", "Ti", "Ti", "Ti", "Ti", "Ti", "Ti", "Ti", "N", "N", "N", "N", "N", "N", "B", "B", "B", "B", "B", "B", "B", "B", "N", "N", "N", "N", "N", "N", "N", "N", "B", "B", "B", "B", "B", "B", "B", "B", "N", "N", "N", "N", "N", "N", "N", "N", "B", "B", "B", "B", "B", "B", "B", "B", "N", "N", "N", "N", "N", "N", "N", "N", "B", "B", "B", "B", "B", "B", "B", "B", "N", "N", "N", "N", "N", "N", "N", "N", "B", "B", "B", "B", "B", "B", "B", "B", "N", "N", "N", "N", "N", "N", "N", "N", "B", "B", "B", "B", "B", "B", "B", "B", "N", "N", "N", "N", "N", "N", "N", "N", "B", "B", "B", "B", "B", "B", "B", "B", "N", "N", "N", "N", "N", "N", "N", "N", "B", "B", "B", "B", "B", "B", "B", "B", "N", "N", "N", "N", "N", "N", "N", "N", "B", "B", "B", "B", "B", "B", "B", "B", "N", "N", "N", "N", "N", "N", "Ti", "Ti", "Ti", "Ti", "Ti", "Ti", "Ti", "C", "C", "C", "C", "C", "C", "C", "Ti", "Ti", "Ti", "Ti", "Ti", "Ti", "Ti", "Al", "Al", "Al", "Al", "Al", "Al", "Al", "Ti", "Ti", "Ti", "Ti", "Ti", "Ti", "Ti", "C", "C", "C", "C", "C", "C", "C", "Ti", "Ti", "Ti", "Ti", "Ti", "Ti", "Ti", "Al", "Al", "Al", "Al", "Al", "Al", "Al", "Ti", "Ti", "Ti", "Ti", "Ti", "Ti", "Ti", "C", "C", "C", "C", "C", "C", "C", "Ti", "Ti", "Ti", "Ti", "Ti", "Ti", "Ti", "Al", "Al", "Al", "Al", "Al", "Al", "Al"], "cartesian_positions_angstrom": [[-4.059, -8.94, -12.015], [-4.066, -0.205, -12.008], [-6.622, -7.457, -12.008], [-1.5, -1.691, -11.923], [-4.056, -5.969, -11.922], [-4.06, -3.116, -11.92], [-1.506, -4.546, -11.922], [-0.644, -0.173, -10.888], [-3.198, -7.488, -10.887], [-5.801, -8.94, -10.859], [-3.207, -1.654, -10.763], [-5.762, -6.006, -10.762], [-5.748, -3.091, -10.674], [-3.193, -4.57, -10.673], [-2.39, -0.157, -9.685], [-4.946, -7.505, -9.685], [-4.877, -1.568, -9.503], [-2.323, -6.093, -9.504], [-2.396, -8.939, -9.537], [-2.352, -3.147, -9.476], [-4.907, -4.514, -9.476], [-3.833, -0.068, -8.212], [-6.387, -7.595, -8.212], [-1.194, -0.103, -8.153], [-3.75, -7.56, -8.152], [-3.902, -2.772, -8.128], [-1.347, -4.889, -8.126], [-2.531, -0.03, -7.304], [-5.088, -7.635, -7.304], [-5.075, -0.029, -7.29], [-2.519, -7.631, -7.29], [-2.693, -2.598, -7.18], [-5.246, -5.064, -7.178], [-2.411, -5.063, -7.12], [-4.964, -2.598, -7.121], [-5.088, -8.942, -6.386], [-2.56, -1.304, -6.352], [-5.111, -6.36, -6.353], [-2.538, -8.94, -6.357], [-5.095, -1.302, -6.323], [-2.542, -6.359, -6.323], [-2.587, -3.832, -6.27], [-5.144, -3.827, -6.27], [-6.378, -8.937, -5.479], [-3.816, -8.942, -5.466], [-1.277, -1.292, -5.442], [-3.831, -6.368, -5.439], [-6.376, -6.391, -5.417], [-3.823, -1.273, -5.413], [-1.294, -3.82, -5.366], [-3.848, -3.847, -5.367], [-1.278, -0.008, -4.539], [-3.832, -7.655, -4.54], [-6.38, -10.208, -4.536], [-6.375, -7.669, -4.532], [-1.277, -5.113, -4.502], [-3.841, -5.115, -4.495], [-3.839, -2.554, -4.503], [-1.291, -2.547, -4.5], [-5.109, -10.217, -3.628], [-5.105, -7.668, -3.626], [-5.114, -5.115, -3.601], [-2.552, -10.216, -3.631], [-2.551, -7.668, -3.632], [-2.554, -5.116, -3.605], [-2.564, -2.55, -3.602], [-5.115, -2.549, -3.605], [-5.11, -8.942, -2.71], [-5.11, -6.387, -2.71], [-5.11, -3.832, -2.71], [-2.555, -8.942, -2.71], [-2.555, -6.387, -2.71], [-2.555, -3.832, -2.71], [-2.555, -1.278, -2.71], [-5.11, -1.278, -2.71], [-1.278, -1.278, -1.807], [-3.832, -8.942, -1.807], [-3.832, -6.387, -1.807], [-3.832, -1.278, -1.807], [-6.387, -8.942, -1.807], [-6.387, -6.387, -1.807], [-1.278, -3.832, -1.807], [-3.832, -3.832, -1.807], [-1.278, 0.0, -0.903], [-3.832, -7.665, -0.903], [-3.832, -5.11, -0.903], [-3.832, 0.0, -0.903], [-6.387, -7.665, -0.903], [-6.387, -5.11, -0.903], [-1.278, -2.555, -0.903], [-3.832, -2.555, -0.903], [-5.11, -2.555, 0.0], [0.0, 0.0, 0.0], [-2.555, -7.665, 0.0], [-2.555, -2.555, 0.0], [-2.555, 0.0, 0.0], [-5.11, -7.665, 0.0], [-5.11, -5.11, 0.0], [-2.555, -5.11, 0.0], [-5.11, -1.278, 0.903], [-2.555, -8.942, 0.903], [-2.555, -6.387, 0.903], [-2.555, -1.278, 0.903], [-5.11, -8.942, 0.903], [-5.11, -6.387, 0.903], [-5.11, -3.832, 0.903], [-2.555, -3.832, 0.903], [-3.832, -3.832, 1.807], [-3.832, -1.278, 1.807], [-6.387, -8.942, 1.807], [-1.278, -3.832, 1.807], [-1.278, -1.278, 1.807], [-3.832, -8.942, 1.807], [-3.832, -6.387, 1.807], [-6.387, -6.387, 1.807], [-3.832, -2.555, 2.71], [-3.832, 0.0, 2.71], [-6.387, -7.665, 2.71], [-1.278, -2.555, 2.71], [-1.278, 0.0, 2.71], [-3.832, -7.665, 2.71], [-3.832, -5.11, 2.71], [-6.387, -5.11, 2.71], [-2.554, -5.104, 3.623], [-2.555, -2.558, 3.612], [-2.556, -0.004, 3.601], [-5.109, -5.105, 3.625], [-5.11, -2.563, 3.606], [-0.001, -0.003, 3.596], [-2.556, -7.666, 3.604], [-5.109, -7.674, 3.606], [-5.113, -1.291, 4.48], [-5.112, -8.95, 4.504], [-2.558, -8.943, 4.49], [-2.561, -1.282, 4.503], [-2.551, -6.392, 4.52], [-5.108, -6.395, 4.515], [-2.556, -3.822, 4.535], [-5.11, -3.818, 4.539], [-1.272, -1.306, 5.385], [-3.849, -1.298, 5.384], [-6.392, -8.948, 5.383], [-3.834, -8.955, 5.388], [-6.375, -6.389, 5.418], [-3.836, -6.388, 5.418], [-1.284, -3.812, 5.456], [-3.824, -3.807, 5.454], [-1.275, -0.018, 6.262], [-6.412, -10.213, 6.257], [-6.38, -7.682, 6.312], [-3.828, -7.692, 6.317], [-6.378, -5.113, 6.341], [-3.823, -5.111, 6.342], [-1.288, -2.517, 6.374], [-3.828, -2.513, 6.367], [-5.117, -0.228, 7.034], [-2.547, -7.783, 7.104], [-2.544, -5.102, 7.131], [-2.571, -0.129, 7.169], [-2.574, -2.136, 7.312], [-5.102, -2.562, 7.268], [-5.096, -7.744, 7.302], [-5.088, -5.142, 7.329], [-5.079, -1.1, 8.148], [-5.08, -9.21, 8.155], [-5.07, -3.805, 8.191], [-5.07, -6.495, 8.193], [-2.532, -8.106, 8.433], [-2.529, -5.183, 8.492], [-3.367, -0.813, 9.429], [-3.432, -9.526, 9.56], [-3.407, -3.769, 9.58], [-5.982, -8.091, 9.612], [-3.404, -6.631, 9.609], [-0.836, -2.299, 9.59], [-5.975, -5.181, 9.649], [-1.71, -0.813, 10.727], [-6.804, -9.584, 10.763], [-4.255, -2.25, 10.751], [-4.247, -8.11, 10.835], [-1.704, -3.722, 10.842], [-4.244, -5.171, 10.86], [-1.699, -6.643, 10.876], [-5.121, -0.796, 11.934], [-5.115, -9.592, 11.958], [-2.578, -2.244, 11.948], [-2.545, -8.126, 12.001], [-5.1, -3.7, 12.0], [-5.093, -6.652, 12.015], [-2.549, -5.17, 12.037], [-5.952, -5.172, 14.291], [-3.411, -3.699, 14.286], [-0.872, -2.245, 14.265], [-5.96, -8.115, 14.28], [-3.399, -6.648, 14.293], [-3.436, -0.796, 14.261], [-3.422, -9.573, 14.27], [-2.548, -5.184, 16.6], [-5.105, -3.722, 16.6], [-2.548, -2.262, 16.599], [-2.549, -8.107, 16.6], [-5.104, -6.645, 16.601], [-5.104, -0.805, 16.599], [-5.103, -9.567, 16.598], [-1.694, -6.646, 17.78], [-4.249, -5.184, 17.778], [-1.694, -3.724, 17.78], [-6.804, -9.566, 17.78], [-4.249, -8.106, 17.779], [-4.249, -2.264, 17.779], [-1.693, -0.805, 17.78], [-5.95, -5.185, 18.959], [-3.394, -3.724, 18.958], [-0.839, -2.265, 18.96], [-5.949, -8.106, 18.959], [-3.395, -6.646, 18.959], [-3.395, -0.805, 18.96], [-3.394, -9.566, 18.96], [-2.532, -5.188, 21.274], [-5.087, -3.73, 21.274], [-2.532, -2.269, 21.274], [-2.532, -8.11, 21.274], [-5.087, -6.65, 21.274], [-5.087, -0.81, 21.275], [-5.087, -9.569, 21.275], [-5.947, -5.184, 23.589], [-3.392, -3.723, 23.589], [-0.837, -2.265, 23.588], [-5.949, -8.104, 23.591], [-3.394, -6.644, 23.589], [-3.392, -0.805, 23.589], [-3.394, -9.565, 23.59], [-1.693, -6.642, 24.769], [-4.248, -5.182, 24.77], [-1.69, -3.722, 24.77], [-6.803, -9.564, 24.77], [-4.249, -8.104, 24.77], [-4.246, -2.265, 24.77], [-1.692, -0.805, 24.77], [-2.546, -5.179, 25.943], [-5.1, -3.722, 25.954], [-2.546, -2.264, 25.954], [-2.548, -8.102, 25.946], [-5.102, -6.64, 25.949], [-5.102, -0.806, 25.944], [-5.102, -9.565, 25.949], [-5.966, -5.154, 28.273], [-3.425, -3.701, 28.285], [-0.868, -2.276, 28.285], [-5.943, -8.1, 28.247], [-3.398, -6.613, 28.255], [-3.411, -0.823, 28.274], [-3.398, -9.585, 28.255]]}}], "notes_on_the_results": {"notes": ["the search could add or remove atoms at the chemical potentials given, as if from a reservoir, and the interface energy includes what that gained; had the two crystals been their only source, with pure elements left over, the same cells would give 3.01 J/m², or less if those elements reacted in turn"]}, "run_times": ["structure search with the learned potential PET-MAD, 3 runs (166 to 253 atoms): 822 to 1,116 s each on 16 vCPUs (Intel Xeon).", "r²SCAN relaxation in our DFT code, 2 runs (166 to 253 atoms): 217 to 722 s each on 16 vCPUs (AMD EPYC).", "r²SCAN single point in our DFT code (166 atoms): 451 s on 16 vCPUs (AMD EPYC).", "r²SCAN single point in our DFT code (253 atoms): 480 s on 16 vCPUs (Intel Xeon)."]}